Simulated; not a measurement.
{"formula": "CaAl2TeO6", "space_group": "C2/c", "property": "band gap", "method": {"name": "HSE06, without phonons or spin–orbit coupling, but for the values that name the coupling", "program": "dft", "known_error": "In our tests on crystals other than halides to which it gave 4 to 6 eV, HSE06 missed 14 measured band gaps by 0.4 eV on average, nearly always too narrow, and 28 edges of absorption by as much, either way."}, "notes": ["HSE06's band edges were sought on its k-mesh, at points where the ground state's bands lie at or near their edges, and where its own levels pointed to a narrower gap. So a place that symmetry doesn't fix is usually taken from those bands, and is only rough.", "The change that spin–orbit coupling makes to the gap is from HSE06 made self-consistent with it.", "Coordinates of k are in the reciprocal axes of the conventional cell."], "values": {"band_gap_eV": 4.51, "gap_type": "indirect", "valence_top_at": "zone-boundary point k = (1, 0, 0)", "conduction_bottom_at": "near k = (0, 0.58, 0)", "least_direct_gap_eV": 4.54, "least_direct_gap_at": "near k = (0, 0.75, 0)", "band_gap_with_spin_orbit_eV": 4.48, "least_direct_gap_with_spin_orbit_eV": 4.51}, "structure": {"cell": {"a": 10.32, "b": 9.212, "c": 5.808, "beta": 107.35}, "sites": [["Ca", "4e", 0, 0.1003, 0.25], ["Al", "8f", 0.2136, 0.4103, 0.2397], ["Te", "4e", 0, 0.7153, 0.25], ["O", "8f", 0.1054, 0.1307, 0.6658], ["O", "8f", 0.1179, 0.2586, 0.1002], ["O", "8f", 0.191, 0.458, 0.5154]], "relaxed_in": "r²SCAN", "starting_structure": "a calculated one from the Alexandria database"}, "ground_state": {"method": "r²SCAN", "program": "dft", "energy_above_hull_meV_per_atom": 95, "band_gap_eV": 3.62, "band_gap_with_spin_orbit_eV": 3.59, "magnetic_order": "none"}, "notes_on_the_results": {"notes": ["At their nearest, the two edges' k-points lie 0.28 Å⁻¹ apart."]}, "run_times": {"this_property": ["HSE06 single point with band energies, 2 runs (20 atoms): 7 s (18 k-points, bands at 3 k-points) and 20 s (24 k-points, bands at 5 k-points) on 16 vCPUs (AMD EPYC).", "HSE06+SOC single point with band energies (20 atoms, 18 k-points, bands at 3 k-points): 67 s on 16 vCPUs (AMD EPYC).", "Together these used 25 vCPU-minutes."]}}